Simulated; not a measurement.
{"formula": "Si3N4", "space_group": "P31c", "property": "point defect", "of": {"defect": "Be on Si's site", "site": ["Si", "6c", 0.0863, 0.8329, 0.2921]}, "method": {"name": "r²SCAN supercell at one k-point, searched from several starting structures in PBEsol, corrected for its size, and set against HSE06's band edges, with the energies of the states that are stable or nearly so from a larger supercell of 168 atoms", "program": "VASP 6.6.1, with our DFT code for the band edges and the permittivity, and pydefect 0.10.1 for the correction", "known_error": "This sort of defect wasn't checked systematically, but donors' levels deeper than 0.1 eV were 0.4 eV from measured ones on average, and anion vacancies' 0.6 eV; formation energies were 0.5 eV off for Schottky and Frenkel pairs, nearly all in halides, and a like calculation of neutral oxygen vacancies was 0.8 eV off; those tests had no larger supercell."}, "notes": ["Each charge's spin was chosen at a k-point that splits degenerate levels, and in PBEsol unless another came close there, so a higher one may be the true one. Only the nearest neighbours are listed, so longer bonds may be left out. An element's sites are numbered in the order in which the structure lists them. HSE06 often makes so wide a gap too narrow, by a few tenths of an eV or, in the widest, by over 2 eV, so levels may lie further from one edge or both than is given, and one just inside the true gap may be missed. The edges' error also passes into the formation energies of charged states, and of those with a shallow or localised carrier.", "The remaining notes are on the crystal's structure and ground state.", "The gap in r²SCAN is typically 20 to 30% too narrow, by our tests."], "caution": "Some of these results are doubtful; see the notes after them.", "values": {"host_band_gap_eV": 6.13, "stable_charges": [0, -1, -2], "further_charges_may_be_stable": true, "transition_levels": [{"charges": "0/-1", "above_valence_band_eV": 0.98, "below_conduction_band_eV": 5.15}, {"charges": "-1/-2", "above_valence_band_eV": 1.85, "below_conduction_band_eV": 4.28}], "formation_energy_with_fermi_level_at_valence_band_top_eV": {"0": 4.4, "-1": 5.38, "-2": 7.23}, "formation_energy_with_fermi_level_in_mid_gap_eV": 1.1, "growth_for_these_energies": {"favours_the_defect": "most", "chemical_potentials_from_elements_at_0_K_eV": {"Be": -1.92, "Si": -1.61}, "in_equilibrium_with": ["N₂ gas at 1000 K and 1 bar", "solid BeSiN₂ from the Materials Project"]}, "unpaired_electrons": {"0": 2, "-1": 1, "-2": 0}, "capture_of_a_carrier": {"charge_before": -1, "captures": "electron", "zero_phonon_line_eV": 4.28, "relaxation_energy_eV": 0.65, "mean_phonon_energy_meV": 99, "huang_rhys_factor": 6.5, "classical_barrier_to_nonradiative_capture_eV": 5.11, "emission_peak_if_radiative_eV": 3.64, "emission_width_at_300_K_eV": 0.61}}, "structure": {"cell": {"a": 7.752, "c": 5.62}, "sites": [["Si", "6c", 0.082, 0.5125, 0], ["Si", "6c", 0.0863, 0.8329, 0.2921], ["N", "2a", 0, 0, 0.2927], ["N", "2b", "1/3", "2/3", 0.9444], ["N", "6c", 0.0034, 0.6852, 0.0386], ["N", "6c", 0.0455, 0.3902, 0.2727]], "relaxed_in": "r²SCAN", "starting_structure": "a calculated one from the Materials Project"}, "ground_state": {"method": "r²SCAN", "program": "our DFT code", "energy_above_hull_meV_per_atom": 0, "magnetic_order": "none"}, "notes_on_the_results": {"notes": ["Charges from 0 to −2 were calculated, in a supercell of 84 atoms whose images lie 9.6 Å apart. There, at one mean-value k-point, away from Γ, VASP relaxed 35 defect structures with PBEsol, and then, with r²SCAN, the best at each charge that the defect held. A relaxation stops, often at its first step in the second functional, once it is predicted to gain under 4 meV more in the first or 8 meV in the second, and that gain is counted. One that runs out of steps may have up to 50 meV left. The size correction (after Kumagai and Oba) uses a static permittivity of 7.6 to 7.8 by axis. Each of two sites of Si had its own search through the charges. The numbers here are for the site Si2, on which the defect costs least in r²SCAN, to within 0.05 eV, at a charge of 0.", "Aligned by the mean electrostatic potential, HSE06's valence-band top lies 0.70 eV below r²SCAN's, and its conduction-band bottom 0.10 eV above r²SCAN's, whose gap is 5.33 eV with the supercell's settings. Unless it is said below, a deep level stays put while those edges move, so its depth changes by that edge's shift.", "With r²SCAN, VASP also relaxed the states that are stable or nearly so in a larger supercell, of 168 atoms whose images lie 13.4 Å apart, and corrected them likewise. That changed their energies by +0.02 eV at 0, +0.01 eV at −1 and 0.00 eV at −2. The results include those changes, while the structures, the relaxation that follows a capture and any other state's energy are the first cell's. Counting from the valence-band top, the first cell alone gave (0/−1) at 1.00 eV; (−1/−2) at 1.87 eV.", "At a charge of −2, it has 4 N at 1.72 to 1.75 Å, where Si had 4 N at 1.73 Å. At a charge of −1, with one unpaired electron and 51% of the atoms' spin on one N, it has 4 N at 1.71 to 1.77 Å, where Si had 4 N at 1.73 Å. At a charge of 0, with two unpaired electrons and 56% of the atoms' spin on three N, it has 4 N at 1.70 to 1.76 Å, where Si had 4 N at 1.73 Å.", "At a charge of −1 the defect can capture an electron from the conduction-band bottom, which frees 4.28 eV. The atoms then move, by 0.8 amu^½ Å in mass-weighted distance, and give 0.65 eV to phonons, so the emission peaks at 3.64 eV. Of that relaxation, 0.24 eV is the correction for the cell's size, mostly for the ions' polarisation beyond it. The motion and its forces are only those within the cell. By the forces that set off that motion, the phonons' mean energy is 99 meV, and so the Huang–Rhys factor is 6.5. That makes the band 0.60 eV wide at half its height in the cold, and 0.61 eV at 300 K. The two states' parabolas cross 5.1 eV up, which is the classical barrier to capture without light. Any error in HSE06's gap passes into these energies. Stiff modes rule the phonons' mean energy, so the Huang–Rhys factor is a lower bound. The electron is taken from its band's edge, though by this method it first traps itself in this crystal, by 0.36 eV, which would lower the zero-phonon line by as much. In our tests in GaN, this method's emission peaks were 0.15 to 0.9 eV too low.", "No run was made at a positive charge, since the search stops where PBEsol shows no level of the defect's own for more holes, so such a state isn't ruled out.", "The levels on the other site are only for information, and are from r²SCAN's energies in the first supercell, counted from HSE06's valence-band top. On Si1 it costs 0.29 eV more in mid-gap, and has (0/−1) at 0.26 eV; (−1/−2) at 1.78 eV.", "N₂ is taken as no richer than at 1000 K and 1 bar, and all else is at 0 K. With the Fermi level less than 2.52 eV below the conduction-band bottom its energy is below zero, so it would form until it had pushed the Fermi level back.", "Another form of this crystal is 3 meV per atom lower, so this one may be unstable to a distortion that this supercell can't hold.", "The functionals r²SCAN, HSE06 and DD-RSH-CAM agree that this defect can turn negative (an acceptor level), and that it is stable at a charge of 0, −1 and −2. A level counts here however deep it is, and needn't dope the crystal. Further charges may be stable in each. Of the levels that can be compared, (0/−1) differs most: r²SCAN, HSE06 and DD-RSH-CAM put it 16%, 13% and 22% of the way up their gaps, and differ by 9% of the gap. These results aren't independent: each hybrid starts from r²SCAN's structures and spins and tries no other charge, and r²SCAN takes HSE06's band edges.", "Across a series of dopants on Si's site in this crystal, r²SCAN, HSE06 and DD-RSH-CAM mostly agree on the trend of the levels that all three give as values. Among 11 dopants, 38 pairs of those levels have the same charges and lie at least 5% of the gap apart in some functional, and all three put 37 of these pairs in the same order. That leaves out any level that one of them doesn't settle, on which they may agree less. On whether a dopant can turn positive, negative, both or neither anywhere in the gap, they agree for 6 of the 7 whose stable charges all three give."]}, "run_times": {"this_property": ["Our DFT code, r²SCAN single point (28 atoms, 36 k-points): 8 s on 4 vCPUs (AMD EPYC).", "Our DFT code, HSE06 single point with band energies (28 atoms, 24 k-points, bands at 1 k-point): 51 s on 16 vCPUs (AMD EPYC).", "Our DFT code, r²SCAN single point with band energies (28 atoms, 80 k-points, bands at 4 k-points): 10 s on 4 vCPUs (AMD EPYC).", "Our DFT code, r²SCAN DFPT Γ-point phonons, permittivity and Born charges with their ground state (28 atoms, 36 k-points, further k-points of its own for the field's response): 52 s on 16 vCPUs (AMD EPYC).", "pydefect, finite-size charge corrections, 18 runs: 2 to 3 s each on 4 vCPUs (AMD EPYC), summing to 46 s.", "Its runs, timed or not, include those on the perfect crystal, and any on an element, but not those behind its hull of competing phases."]}}